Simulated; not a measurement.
{"material": "Sn(100) on La₂SiO₅(−101) (X1 oxyorthosilicate structure)", "family": "metal films on oxides and halides", "design": {"metal": "Sn(100)", "substrate": "La2SiO5(-101)"}, "interface": "Sn(100) on La₂SiO₅(−101) (X1 oxyorthosilicate structure)", "metal_structure": "β-tin", "model": "A clean film on a clean face, at 0 K. It is strained to a common cell with at least six of its atoms to a layer, and never to a smaller one or a multiple of that, even where the two lattices match, so it usually meets the face at many different sites. The work of adhesion is the work to part them, or twice the metal's surface energy if that is less. The contact angle follows from it by the Young–Dupré equation.", "method": "r²SCAN+rVV10 with PAW at 450 eV, in the DFT code. The learned potential PET-MAD searched for the face's reconstruction and the film's placing, and DFT relaxed the lowest that it found, with the ceramic's lower half held and the film's outer layers rigid. There is no dipole correction. Each material's crystal and surface energy, and an insulator's band edges, were calculated once beforehand, and aren't among this design's timed runs.", "check_against_measurements": {"summary": "The work of adhesion was compared with published wetting, mostly read at second hand (Harding 1970, Ogino 1973, Li 1992, Gladkikh 2015, and others). Nearly all is of liquid drops, whose works were divided by 0.78, the median ratio of the liquids' measured tensions to the calculated surface energies. On 46 pairs, changes were 0.73 J/m² off, against 0.84 for predicting none, but changes of substrate alone were no better than predicting none, and Fe, Co and Ni on silica came out about 1 J/m² too low. So the least change is supported only for a change of metal. A single contact angle, fitted to all pairs, does better, at 0.60. Pairs that reacted in the laboratory were left out, though some are allowed here, such as Ti on MgO. The angle was not scored, and the height and the barrier are unchecked. Three pairs that were found later, on Y₂O₃ and BaTiO₃, were missed by 0.4 to 0.6 J/m², and leave those figures nearly as they are. Only 16 of the listed crystals were compared, so the rest are unchecked, as are films of Sb, Bi and compounds.", "properties": {"work of adhesion": {"bar": "missed, with an error in a change of 0.73 J/m² where at most 0.45 was allowed, and 73% of signs right where 80% were needed", "least_change_taken_as_resolved": "0.8 J/m²"}}, "failed": {"a work of adhesion's change between two substrates": "an error in a change of 0.68 J/m², against a bar of 0.45 and 0.60 for predicting no change"}}, "work_of_adhesion_J_per_m2": 0.57, "work_to_part_J_per_m2": 0.57, "work_to_part_before_sides_relax_J_per_m2": 0.75, "work_to_part_by_PET_MAD_J_per_m2": 0.27, "given_back_as_sides_relax_J_per_m2": {"film": 0.07, "ceramic": 0.1}, "contact_angle_degrees": 92, "metal_surface_energy_J_per_m2": 0.59, "ceramic_surface_energy_mean_of_both_faces_J_per_m2": 0.92, "first_layer_above_highest_ceramic_atom_angstrom": 2.24, "first_layer_to_nearest_ceramic_atom": {"Sn–O": {"least_angstrom": 2.21, "mean_angstrom": 3.25, "film_atoms": 16, "film_atoms_near_the_least": 3, "near_means_within_angstrom": 0.35}, "Sn–La": {"least_angstrom": 3.6, "mean_angstrom": 3.9, "film_atoms": 16, "film_atoms_near_the_least": 11, "near_means_within_angstrom": 0.35}, "Sn–Si": {"least_angstrom": 3.4, "mean_angstrom": 4.27, "film_atoms": 16, "film_atoms_near_the_least": 3, "near_means_within_angstrom": 0.35}}, "in_the_top_angstrom_of_a_cell_of_the_bare_face": "5 O and 2 La", "area_angstrom2": 144.9, "film_principal_strains": [0.0087, -0.0302], "angle_as_laid_between_film_shortest_in_plane_bond_and_face_shortest_repeat_degrees": 23.4, "k_mesh": [2, 2, 1], "electron_barrier_with_HSE06_edges_eV": 2.86, "ceramic_HSE06_gap_on_its_mesh_eV": 6.28, "barrier_range_over_the_middle_atoms_eV": 0.36, "barrier_definition": "The bulk's HSE06 conduction edge, lined up on the electrostatic potential at the slab's middle atoms, less the slab's r²SCAN+rVV10 Fermi level. The range is the span of those atoms' line-ups. That span is between single sites of a thin, relaxed slab, and isn't the mean's error. In 173 test designs the innermost atoms alone moved the mean by at most about 0.25 eV.", "bulk_HSE06_and_r2SCAN_edges_seconds_on_16_CPUs": 377, "crystals": ["La₂SiO₅ is indexed in P21/c, with a = 9.288 Å, b = 7.463 Å, c = 7.031 Å, β = 108.5°, as DFT relaxed it. It started from the Materials Project's entry mp-5152, which PET-MAD relaxed first."], "structure_relaxed_by_PET_MAD": {"cell_angstrom": [[-9.705, 7.463, 0.0], [-9.705, -7.463, 0.0], [0.0, 0.0, 34.068]], "elements": ["O", "O", "O", "O", "O", "O", "O", "O", "O", "O", "La", "La", "La", "La", "Si", "Si", "Si", "Si", "La", "La", "La", "La", "O", "O", "O", "O", "O", "O", "O", "O", "O", "O", "O", "O", "O", "O", "O", "O", "O", "O", "O", "O", "La", "La", "La", "La", "Si", "Si", "Si", "Si", "La", "La", "La", "La", "O", "O", "O", "O", "O", "O", "O", "O", "O", "O", "O", "O", "O", "O", "O", "O", "O", "O", "O", "O", "La", "La", "La", "La", "Si", "Si", "Si", "Si", "La", "La", "La", "La", "O", "O", "O", "O", "O", "O", "O", "O", "O", "O", "O", "O", "O", "O", "O", "O", "O", "O", "O", "O", "La", "La", "La", "La", "Si", "Si", "Si", "Si", "La", "La", "La", "La", "O", "O", "O", "O", "O", "O", "O", "O", "O", "O", "Sn", "Sn", "Sn", "Sn", "Sn", "Sn", "Sn", "Sn", "Sn", "Sn", "Sn", "Sn", "Sn", "Sn", "Sn", "Sn", "Sn", "Sn", "Sn", "Sn", "Sn", "Sn", "Sn", "Sn", "Sn", "Sn", "Sn", "Sn", "Sn", "Sn", "Sn", "Sn", "Sn", "Sn", "Sn", "Sn", "Sn", "Sn", "Sn", "Sn", "Sn", "Sn", "Sn", "Sn", "Sn", "Sn", "Sn", "Sn", "Sn", "Sn", "Sn", "Sn", "Sn", "Sn", "Sn", "Sn", "Sn", "Sn", "Sn", "Sn", "Sn", "Sn", "Sn", "Sn"], "positions_angstrom": [[-1.15, 0.616, 5.5], [-10.854, 0.616, 5.5], [-14.304, -3.569, 5.762], [-14.304, 3.894, 5.762], [-7.136, 2.738, 5.928], [-7.136, -4.725, 5.928], [-12.169, -1.864, 6.047], [-2.465, -1.864, 6.047], [-16.858, -0.92, 6.165], [-7.154, -0.92, 6.165], [-12.216, -4.778, 6.361], [-12.216, 2.685, 6.361], [-8.574, 0.905, 6.425], [-8.574, -6.558, 6.425], [-11.404, -0.537, 6.542], [-1.699, -0.537, 6.542], [-5.698, 3.066, 6.633], [-15.403, 3.066, 6.633], [-8.412, 4.7, 6.858], [-8.412, -2.763, 6.858], [-14.547, -1.312, 6.825], [-4.842, -1.312, 6.825], [-9.968, -4.585, 7.126], [-9.968, 2.878, 7.126], [-4.922, 1.775, 7.206], [-14.626, 1.775, 7.206], [-10.046, -0.945, 7.402], [-10.046, 6.518, 7.402], [-2.771, 0.322, 7.454], [-12.476, 0.322, 7.454], [-6.142, 4.211, 7.765], [-6.142, -3.252, 7.765], [-12.368, -4.26, 8.635], [-12.368, 3.203, 8.635], [-15.762, -0.319, 8.937], [-6.057, -0.319, 8.937], [-8.469, 0.986, 8.927], [-8.469, -6.477, 8.927], [-13.64, -1.86, 9.116], [-3.936, -1.86, 9.116], [-8.627, 4.664, 9.195], [-8.627, -2.799, 9.195], [-3.975, 1.092, 9.443], [-13.679, 1.092, 9.443], [-10.063, -4.665, 9.576], [-10.063, 2.798, 9.576], [-12.899, -3.145, 9.734], [-12.899, 4.318, 9.734], [-7.126, 0.577, 9.789], [-16.83, 0.577, 9.789], [-9.979, -0.926, 9.946], [-9.979, 6.537, 9.946], [-16.055, -2.574, 10.086], [-6.35, -2.574, 10.086], [-1.666, 0.945, 10.34], [-11.371, 0.945, 10.34], [-6.379, 1.868, 10.385], [-16.083, 1.868, 10.385], [-11.535, -2.76, 10.556], [-11.535, 4.703, 10.556], [-13.946, -4.008, 10.637], [-13.946, 3.455, 10.637], [-17.392, -0.508, 10.896], [-7.688, -0.508, 10.896], [-4.106, 0.509, 11.837], [-13.81, 0.503, 11.862], [-7.591, 4.046, 12.097], [-7.573, -3.486, 12.113], [-9.997, -4.678, 12.187], [-9.984, 2.776, 12.171], [-15.101, -1.875, 12.365], [-5.418, -1.866, 12.314], [-10.145, -0.946, 12.389], [-10.138, 6.536, 12.415], [-5.464, 2.597, 12.644], [-15.146, 2.579, 12.65], [-1.844, 0.956, 12.774], [-11.53, 0.945, 12.788], [-14.38, -0.576, 12.977], [-4.68, -0.582, 12.93], [-8.624, 3.162, 12.998], [-8.634, -4.329, 13.023], [-11.469, -2.758, 13.182], [-11.465, 4.684, 13.173], [-17.588, -1.056, 13.296], [-7.864, -1.115, 13.264], [-12.898, -4.637, 13.57], [-12.861, 2.804, 13.58], [-7.86, 1.88, 13.583], [-7.931, -5.639, 13.636], [-13.04, -0.939, 13.856], [-3.353, -0.986, 13.803], [-5.762, 0.303, 13.773], [-15.489, 0.299, 13.8], [-9.179, 4.255, 14.105], [-9.142, -3.207, 14.119], [-5.7, 3.166, 14.984], [-5.648, -4.222, 14.927], [-18.751, -0.291, 15.496], [-9.0, -0.259, 15.234], [-1.761, 0.94, 15.273], [-11.414, 0.98, 15.38], [-16.716, -1.93, 15.456], [-6.87, -1.772, 15.486], [-11.512, -2.769, 15.601], [-11.492, 4.698, 15.624], [-6.856, 1.146, 15.867], [-16.619, 1.295, 15.931], [-13.017, -4.65, 15.932], [-13.043, 2.799, 15.971], [-6.066, 4.38, 16.026], [-6.094, -3.068, 16.035], [-10.139, -6.771, 16.211], [-9.998, 0.655, 16.138], [-12.869, -0.843, 16.425], [-3.261, -0.887, 16.34], [-9.302, 4.654, 16.433], [-9.306, -2.828, 16.457], [-4.606, 0.948, 16.486], [-14.344, 0.948, 16.49], [-9.225, 2.011, 16.546], [-9.471, -5.354, 16.578], [-14.331, -2.637, 16.584], [-4.662, -2.73, 16.724], [-6.954, 3.593, 17.175], [-7.153, -3.925, 16.926], [-10.45, -0.441, 17.312], [-1.081, -0.23, 17.438], [-12.7, 1.181, 19.857], [-15.126, 3.03, 19.904], [-18.59, -1.793, 20.04], [-17.564, 5.004, 19.983], [-20.911, 0.143, 19.565], [-20.0, 6.885, 19.511], [-23.496, 2.001, 19.895], [-25.966, 3.823, 19.312], [-11.106, 3.655, 19.39], [-13.461, 5.52, 19.897], [-17.026, 0.74, 19.586], [-15.866, 7.385, 19.322], [-19.373, 2.654, 19.871], [-18.307, 9.244, 19.926], [-21.814, 4.429, 19.427], [-14.57, -1.148, 19.844], [-9.303, 2.276, 22.768], [-11.661, 4.145, 22.347], [-15.336, -0.523, 22.689], [-14.133, 6.042, 22.737], [-17.747, 1.312, 22.479], [-16.532, 7.861, 22.276], [-20.184, 3.218, 22.714], [-22.588, 5.029, 22.324], [-11.573, 0.271, 22.614], [-13.946, 2.183, 22.641], [-17.568, -2.547, 22.689], [-16.403, 4.016, 22.693], [-20.058, -0.624, 22.733], [-18.83, 5.941, 22.662], [-22.447, 1.239, 22.661], [-24.899, 3.091, 22.674], [-12.178, 0.786, 25.634], [-14.604, 2.651, 25.634], [-18.243, -2.013, 25.634], [-17.03, 4.517, 25.634], [-20.67, -0.147, 25.634], [-19.456, 6.383, 25.634], [-23.096, 1.718, 25.634], [-25.522, 3.584, 25.634], [-10.965, 3.584, 25.634], [-13.391, 5.45, 25.634], [-17.03, 0.786, 25.634], [-15.817, 7.316, 25.634], [-19.456, 2.651, 25.634], [-18.243, 9.181, 25.634], [-21.883, 4.517, 25.634], [-14.604, -1.08, 25.634], [-9.145, 2.185, 28.568], [-11.571, 4.051, 28.568], [-15.211, -0.614, 28.568], [-13.998, 5.916, 28.568], [-17.637, 1.252, 28.568], [-16.424, 7.782, 28.568], [-20.063, 3.118, 28.568], [-22.489, 4.984, 28.568], [-11.571, 0.319, 28.568], [-13.998, 2.185, 28.568], [-17.637, -2.479, 28.568], [-16.424, 4.051, 28.568], [-20.063, -0.614, 28.568], [-18.85, 5.916, 28.568], [-22.489, 1.252, 28.568], [-24.915, 3.118, 28.568]]}, "structure_relaxed_by_DFT": {"cell_angstrom": [[-9.705, 7.463, 0.0], [-9.705, -7.463, 0.0], [0.0, 0.0, 34.068]], "elements": ["O", "O", "O", "O", "O", "O", "O", "O", "O", "O", "La", "La", "La", "La", "Si", "Si", "Si", "Si", "La", "La", "La", "La", "O", "O", "O", "O", "O", "O", "O", "O", "O", "O", "O", "O", "O", "O", "O", "O", "O", "O", "O", "O", "La", "La", "La", "La", "Si", "Si", "Si", "Si", "La", "La", "La", "La", "O", "O", "O", "O", "O", "O", "O", "O", "O", "O", "O", "O", "O", "O", "O", "O", "O", "O", "O", "O", "La", "La", "La", "La", "Si", "Si", "Si", "Si", "La", "La", "La", "La", "O", "O", "O", "O", "O", "O", "O", "O", "O", "O", "O", "O", "O", "O", "O", "O", "O", "O", "O", "O", "La", "La", "La", "La", "Si", "Si", "Si", "Si", "La", "La", "La", "La", "O", "O", "O", "O", "O", "O", "O", "O", "O", "O", "Sn", "Sn", "Sn", "Sn", "Sn", "Sn", "Sn", "Sn", "Sn", "Sn", "Sn", "Sn", "Sn", "Sn", "Sn", "Sn", "Sn", "Sn", "Sn", "Sn", "Sn", "Sn", "Sn", "Sn", "Sn", "Sn", "Sn", "Sn", "Sn", "Sn", "Sn", "Sn", "Sn", "Sn", "Sn", "Sn", "Sn", "Sn", "Sn", "Sn", "Sn", "Sn", "Sn", "Sn", "Sn", "Sn", "Sn", "Sn", "Sn", "Sn", "Sn", "Sn", "Sn", "Sn", "Sn", "Sn", "Sn", "Sn", "Sn", "Sn", "Sn", "Sn", "Sn", "Sn"], "positions_angstrom": [[-1.15, 0.616, 5.5], [-10.854, 0.616, 5.5], [-14.304, -3.569, 5.762], [-14.304, 3.894, 5.762], [-7.136, 2.738, 5.928], [-7.136, -4.725, 5.928], [-12.169, -1.864, 6.047], [-2.465, -1.864, 6.047], [-16.858, -0.92, 6.165], [-7.154, -0.92, 6.165], [-12.216, -4.778, 6.361], [-12.216, 2.685, 6.361], [-8.574, 0.905, 6.425], [-8.574, -6.558, 6.425], [-11.404, -0.537, 6.542], [-1.699, -0.537, 6.542], [-5.698, 3.066, 6.633], [-15.403, 3.066, 6.633], [-8.412, 4.7, 6.858], [-8.412, -2.763, 6.858], [-14.547, -1.312, 6.825], [-4.842, -1.312, 6.825], [-9.968, -4.585, 7.126], [-9.968, 2.878, 7.126], [-4.922, 1.775, 7.206], [-14.626, 1.775, 7.206], [-10.046, -0.945, 7.402], [-10.046, 6.518, 7.402], [-2.771, 0.322, 7.454], [-12.476, 0.322, 7.454], [-6.142, 4.211, 7.765], [-6.142, -3.252, 7.765], [-12.368, -4.26, 8.635], [-12.368, 3.203, 8.635], [-15.762, -0.319, 8.937], [-6.057, -0.319, 8.937], [-8.469, 0.986, 8.927], [-8.469, -6.477, 8.927], [-13.64, -1.86, 9.116], [-3.936, -1.86, 9.116], [-8.627, 4.664, 9.195], [-8.627, -2.799, 9.195], [-3.975, 1.092, 9.443], [-13.679, 1.092, 9.443], [-10.063, -4.665, 9.576], [-10.063, 2.798, 9.576], [-12.899, -3.145, 9.734], [-12.899, 4.318, 9.734], [-7.126, 0.577, 9.789], [-16.83, 0.577, 9.789], [-9.979, -0.926, 9.946], [-9.979, 6.537, 9.946], [-16.055, -2.574, 10.086], [-6.35, -2.574, 10.086], [-1.666, 0.945, 10.34], [-11.371, 0.945, 10.34], [-6.379, 1.868, 10.385], [-16.083, 1.868, 10.385], [-11.535, -2.76, 10.556], [-11.535, 4.703, 10.556], [-13.946, -4.008, 10.637], [-13.946, 3.455, 10.637], [-17.392, -0.508, 10.896], [-7.688, -0.508, 10.896], [-4.103, 0.494, 11.82], [-13.817, 0.487, 11.847], [-7.572, 4.022, 12.096], [-7.558, -3.486, 12.096], [-9.982, -4.698, 12.173], [-9.973, 2.751, 12.148], [-15.128, -1.887, 12.368], [-5.437, -1.875, 12.317], [-10.141, -0.935, 12.377], [-10.13, 6.54, 12.405], [-5.461, 2.577, 12.637], [-15.152, 2.562, 12.641], [-1.848, 0.946, 12.76], [-11.54, 0.936, 12.774], [-14.383, -0.592, 12.964], [-4.674, -0.597, 12.915], [-8.613, 3.13, 12.984], [-8.616, -4.334, 13.004], [-11.443, -2.772, 13.158], [-11.438, 4.67, 13.143], [-17.568, -1.077, 13.296], [-7.847, -1.108, 13.256], [-12.883, -4.632, 13.557], [-12.86, 2.805, 13.556], [-7.853, 1.841, 13.567], [-7.894, -5.631, 13.625], [-13.033, -0.96, 13.83], [-3.34, -1.008, 13.779], [-5.738, 0.3, 13.773], [-15.477, 0.289, 13.807], [-9.171, 4.224, 14.091], [-9.128, -3.205, 14.098], [-5.691, 3.158, 14.976], [-5.639, -4.19, 14.922], [-18.72, -0.265, 15.495], [-8.994, -0.279, 15.251], [-1.749, 0.942, 15.243], [-11.406, 0.994, 15.351], [-16.733, -1.949, 15.467], [-6.846, -1.739, 15.493], [-11.501, -2.772, 15.585], [-11.487, 4.691, 15.591], [-6.834, 1.142, 15.87], [-16.614, 1.318, 15.926], [-13.011, -4.642, 15.905], [-13.05, 2.813, 15.92], [-6.072, 4.361, 16.027], [-6.082, -3.045, 16.038], [-10.131, -6.758, 16.192], [-10.0, 0.654, 16.126], [-12.875, -0.846, 16.368], [-3.234, -0.884, 16.283], [-9.294, 4.653, 16.406], [-9.284, -2.785, 16.419], [-4.573, 0.953, 16.487], [-14.336, 0.957, 16.479], [-9.218, 1.998, 16.562], [-9.484, -5.334, 16.578], [-14.34, -2.636, 16.588], [-4.652, -2.719, 16.748], [-6.952, 3.558, 17.172], [-7.145, -3.897, 16.932], [-10.489, -0.429, 17.298], [-1.085, -0.228, 17.409], [-12.731, 1.154, 19.859], [-15.177, 3.034, 19.884], [-18.61, -1.785, 19.944], [-17.619, 4.967, 19.94], [-20.986, 0.129, 19.557], [-20.04, 6.85, 19.498], [-23.542, 1.974, 19.856], [-25.996, 3.788, 19.335], [-11.181, 3.677, 19.308], [-13.568, 5.549, 19.796], [-17.16, 0.794, 19.531], [-15.993, 7.392, 19.234], [-19.506, 2.689, 19.745], [-18.424, 9.282, 19.82], [-21.971, 4.485, 19.356], [-14.709, -1.081, 19.738], [-9.303, 2.263, 22.702], [-11.686, 4.136, 22.227], [-15.277, -0.606, 22.613], [-14.132, 6.031, 22.666], [-17.7, 1.254, 22.428], [-16.562, 7.87, 22.153], [-20.121, 3.155, 22.615], [-22.557, 4.998, 22.228], [-11.451, 0.18, 22.588], [-13.849, 2.069, 22.596], [-17.522, -2.614, 22.589], [-16.287, 3.919, 22.664], [-19.996, -0.702, 22.67], [-18.716, 5.811, 22.644], [-22.373, 1.172, 22.606], [-24.826, 3.015, 22.625], [-12.156, 0.765, 25.538], [-14.582, 2.631, 25.538], [-18.221, -2.034, 25.538], [-17.008, 4.497, 25.538], [-20.647, -0.168, 25.538], [-19.434, 6.362, 25.538], [-23.073, 1.698, 25.538], [-25.5, 3.564, 25.538], [-10.942, 3.564, 25.538], [-13.369, 5.43, 25.538], [-17.008, 0.765, 25.538], [-15.795, 7.295, 25.538], [-19.434, 2.631, 25.538], [-18.221, 9.161, 25.538], [-21.86, 4.497, 25.538], [-14.582, -1.101, 25.538], [-9.123, 2.164, 28.471], [-11.549, 4.03, 28.471], [-15.188, -0.634, 28.471], [-13.975, 5.896, 28.471], [-17.614, 1.232, 28.471], [-16.401, 7.762, 28.471], [-20.041, 3.097, 28.471], [-22.467, 4.963, 28.471], [-11.549, 0.299, 28.471], [-13.975, 2.164, 28.471], [-17.614, -2.5, 28.471], [-16.401, 4.03, 28.471], [-20.041, -0.634, 28.471], [-18.828, 5.896, 28.471], [-22.467, 1.232, 28.471], [-24.893, 3.097, 28.471]]}, "run_times": ["search of a film's placings with PET-MAD (192 atoms): 327 s on 16 vCPUs (AMD EPYC).", "r²SCAN+rVV10 relaxation of a slab, 5 runs (64 to 192 atoms): 75 to 1,602 s each on 16 vCPUs (AMD EPYC, Intel Xeon).", "r²SCAN+rVV10 levels of a slab (192 atoms): 349 s on 16 vCPUs (Intel Xeon)."]}